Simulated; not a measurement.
{"property": "how strain changes a hop's barrier", "host": "zinc-blende ZnSe", "formula": "ZnSe", "defect": "Si on a site of Zn paired with a vacancy of Zn", "symbol": "Si_Zn–v_Zn", "method": "Plane-wave PAW DFT, in a supercell of 256 sites with one k-point away from Γ, Gaussian smearing of 0.01 eV and no symmetry, at 0 K and without vibrations, dispersion or spin–orbit coupling. The starts are the lowest form and the highest saddle of the lowest path for long-range travel that a search with elastic bands had found in r²SCAN, without strain and with an older build. That path keeps the vacancy within 5.6 Å of the guest. r²SCAN relaxed the atoms to 0.005 eV/Å without strain, and to 0.01 at each strain of the series. The saddle, to twice those forces, came from a minimum-mode search that tested its curvature and order once but not its ends, and was mostly followed by relaxations across that mode and our own Newton steps along it. HSE06 and PBEsol each moved the atoms again, without strain. Each method has its own lattice and elastic constants, and its cutoff's middle is 450 eV in r²SCAN, 390 eV in HSE06 and 390 eV in PBEsol. Each relaxed cell was searched for lower electronic states. A strained one starts from the unstrained structure and magnetic order, so another form may come lower under strain. Dipoles come from the stress less the perfect supercell's, averaged over the defect's own symmetry.", "known_error": "This kind missed its check against measurements. The main methods missed five measured migration volumes, all small, by 93% of their mean size on average. Only one was in a host with a gap, germanium, where r²SCAN has the right sign but over twice the size. No saddle's anisotropy was checked. A migration volume can depend on the supercell's size, mostly in oxides and Ge. In r²SCAN a larger supercell changed 13 of 77 migration volumes by over 10% and 0.5 Å³, with a median of 19% among those. Ten of them were among the 32 in oxides, and two among the five in Ge.", "definitions": "Strain and stress are positive in tension. The conventional cell's a lies along x and its b in the plane of x and y, and tensors are listed as xx, yy, zz, yz, xz and xy. The elastic dipole is minus the formation energy's slope in the strain, with the atoms' chemical potentials fixed. The relaxation volume is that energy's slope in the pressure, where 1 Å³ is 6.24 meV/GPa. It's the crystal's change of volume at a fixed number of sites. An atom's listed neighbours are only its nearest, and may leave out bonds that are over about a tenth longer. So these volumes and the series leave out the new site that a vacancy's atom may take elsewhere, which its formation volume and enthalpy would include. The barrier is the saddle's energy over the lowest form's, which needn't lie beside it, and leaves out the defect's formation. The migration dipole is the saddle's less the mean over the lowest form's orientations, and a positive migration volume means that pressure raises the barrier. Under biaxial strain the crystal is a film on the named plane with a free face, and under uniaxial stress a bar along the named direction with free sides, both by linear elasticity. Slopes are for the printed orientation under each equivalent plane or direction. The series takes at each sign the one that lowers the energy most, as if the defect could turn, and does so for the form and the saddle separately, so it gives the easiest copy of this hop, which needn't be enough for long-range travel. The barrier's slopes hold only while a strain splits the lowest form's orientations by less than kT.", "notes": ["This charge needn't be the stable one at a given Fermi level."], "host_crystal": {"space_group": "F-43m", "a_b_c_Å": {"r²SCAN": [5.667, 5.667, 5.667], "HSE06": [5.701, 5.701, 5.701], "PBEsol": [5.634, 5.634, 5.634]}, "volume_per_atom_Å3": {"r²SCAN": 22.74, "HSE06": 23.16, "PBEsol": 22.35}, "bulk_modulus_GPa": {"r²SCAN": 65, "HSE06": 62, "PBEsol": 65}, "elastic_constants_in_r²SCAN_GPa": {"C11": 90, "C12": 53, "C44": 41}, "band_gap_eV": {"r²SCAN": 1.88, "HSE06": 2.34, "PBEsol": 1.24}, "gap_under_pressure_meV_per_GPa": {"r²SCAN": 65.6, "HSE06": 72.1, "PBEsol": 60.9}}, "lowest_form": {"charge": 0, "net_spin_μB": 0, "structure_in_r²SCAN": {"point_group_within_0.04_Å": "m", "in_words": "One Si has 4 Se at 2.26 to 2.34 Å, and lies on a site of Zn, which in the perfect crystal has 4 neighbours at a mean 2.45 Å. A site of Zn, which in the perfect crystal has 4 neighbours at a mean 2.45 Å, is empty, with 4 Se at 2.28 to 2.44 Å from its middle.", "nearest_atoms_Å": ["Si 1.41 -1.41 -0.03", "Se 0.06 -0.06 -1.24", "Se -0.11 2.76 1.33", "Se -2.76 0.11 1.33", "Se -2.73 2.73 -1.30", "Se 2.79 -2.79 -1.32", "Se 2.75 -0.09 1.36", "Se 0.09 -2.75 1.36"]}, "Bader_charges_and_volumes_in_r²SCAN": "Si +2.12 e and 9.4 Å³; the perfect host's Se -0.84 e and 30.9 Å³; the perfect host's Zn +0.84 e and 14.6 Å³", "elastic_dipole_eV": {"r²SCAN": [-4.3, -4.3, -5.1, 0.1, -0.1, -0.7], "HSE06": [-4.0, -4.0, -4.9, 0.1, -0.1, -0.9], "PBEsol": [-5.4, -5.4, -6.2, 0.0, 0.0, -0.7]}, "relaxation_volume_Å3": {"r²SCAN": -11.1, "HSE06": -11.1, "PBEsol": -14.0}}, "saddle": {"charge": 0, "net_spin_μB": 0, "structure_in_r²SCAN": {"point_group_within_0.04_Å": "m", "in_words": "One Si lies between the sites, with 1 Se at 2.22 Å and 2 Se at 2.52 Å. A site of Zn, which in the perfect crystal has 4 neighbours at a mean 2.45 Å, is empty, with 3 Se at 2.29 Å and 1 Se at 2.54 Å from its middle. A site of Zn, which in the perfect crystal has 4 neighbours at a mean 2.45 Å, is empty, with 3 Se at 2.27 to 2.29 Å and 1 Se at 2.58 Å from its middle. The host's other largest moves are Se by 0.32 Å and Se by 0.32 Å.", "nearest_atoms_Å": ["Si 0.08 -0.08 0.42", "Se -0.02 0.03 -1.80", "Se -2.76 2.76 -1.54", "Se -0.01 2.58 1.17", "Se 2.69 -2.69 -1.55", "Se -2.58 0.01 1.17", "Se 2.48 0.08 1.17", "Se -0.08 -2.48 1.17"]}, "Bader_charges_and_volumes_in_r²SCAN": "Si +1.56 e and 12.3 Å³", "elastic_dipole_eV": {"r²SCAN": [-9.4, -9.4, -2.3, 0.3, -0.3, 0.5], "HSE06": [-9.3, -9.3, -2.1, 0.3, -0.3, 0.1], "PBEsol": [-8.9, -8.9, -3.3, 0.7, -0.7, 0.7]}, "relaxation_volume_Å3": {"r²SCAN": -17.3, "HSE06": -17.9, "PBEsol": -17.3}}, "hop": {"largest_moves_between_its_ends": "Si by (-2.8, 2.8, 0.0) Å", "barrier_eV": {"r²SCAN": 2.14, "HSE06": 2.27, "PBEsol": 1.89}, "migration_dipole_eV": {"r²SCAN": [-4.9, -4.9, 2.3, 0.3, -0.3, 0.5], "HSE06": [-5.0, -5.0, 2.2, 0.3, -0.3, 0.1], "PBEsol": [-3.2, -3.2, 2.4, 0.7, -0.7, 0.7]}, "migration_volume_Å3": {"r²SCAN": -6.2, "HSE06": -6.8, "PBEsol": -3.3}, "slopes_of_the_barrier": {"meV_per_%_of_biaxial_strain": {"(0 0 1)": {"r²SCAN": 125, "HSE06": 126, "PBEsol": 93}, "(0 1 0), (1 0 0)": {"r²SCAN": -31, "HSE06": -29, "PBEsol": -30}}, "meV_per_%_of_strain_under_uniaxial_stress": {"[1 1 0]": {"r²SCAN": 58, "HSE06": 62, "PBEsol": 41}, "[1 -1 0]": {"r²SCAN": 68, "HSE06": 65, "PBEsol": 54}, "[1 0 -1], [0 1 1]": {"r²SCAN": -19, "HSE06": -18, "PBEsol": -22}, "[0 1 -1], [1 0 1]": {"r²SCAN": -13, "HSE06": -11, "PBEsol": -9}}}, "classical_rates_with_an_assumed_prefactor_of_1e13_per_s": {"at_400_°C": {"log10_of_hops_per_s": {"r²SCAN": -3.0, "HSE06": -4.0, "PBEsol": -1.2}, "factor_at_1_GPa_of_pressure": {"r²SCAN": 1.9, "HSE06": 2.1, "PBEsol": 1.4}, "range_of_the_methods_in_decades": 2.9}}}, "agreement_of_the_methods": "Each of the defect's volumes and slopes has 3 methods. Of the 9 that aren't close to zero, they agree on every sign, and their range is a median 21% of the largest size.", "series_in_r²SCAN": {"hydrostatic_pressure": {"volume_change_%": [-1.5, 0.0, 1.5], "pressure_GPa": [1.01, 0.0, -0.94], "lowest_form": {"change_in_formation_energy_meV": [-76, 0, 60], "mean_distance_from_Si_to_its_4_nearest_Se_Å": [2.313, 2.319, 2.325], "mean_distance_from_an_empty_site_of_Zn_to_its_neighbours_Å": [2.284, 2.322, 2.36]}, "saddle": {"change_in_formation_energy_meV": [-110, 0, 101], "mean_distance_from_Si_to_its_1_nearest_Se_Å": [2.211, 2.221, 2.23], "mean_distance_from_an_empty_site_of_Zn_to_its_neighbours_Å": [2.335, 2.354, 2.374]}, "barrier_eV": [2.105, 2.138, 2.18]}, "biaxial_strain_on_(0 0 1)_unless_another_is_named": {"strain_%": [-2.0, -1.0, 0.0, 1.0, 2.0], "stress_GPa": [-1.73, -0.84, 0.0, 0.78, 1.52], "volume_change_per_unit_strain": 0.83, "lowest_form": {"plane": ["(0 1 0)", "(0 1 0)", null, "(0 0 1)", "(0 0 1)"], "change_in_formation_energy_meV": [-107, -48, 0, 20, 28], "mean_distance_from_Si_to_its_4_nearest_Se_Å": [2.312, 2.315, 2.319, 2.322, 2.324], "mean_distance_from_an_empty_site_of_Zn_to_its_neighbours_Å": [2.287, 2.304, 2.322, 2.347, 2.372]}, "saddle": {"plane": ["(0 0 1)", "(0 0 1)", null, "(0 1 0)", "(0 1 0)"], "change_in_formation_energy_meV": [-326, -161, 0, -8, -44], "mean_distance_from_Si_to_its_1_nearest_Se_Å": [2.221, 2.219, 2.221, 2.23, 2.231], "mean_distance_from_an_empty_site_of_Zn_to_its_neighbours_Å": [2.33, 2.343, 2.354, 2.364, 2.378]}, "barrier_eV": [1.919, 2.026, 2.138, 2.11, 2.067]}, "uniaxial_stress_along_[1 1 0]_unless_another_is_named": {"strain_%": [-1.0, 0.0, 1.0], "stress_GPa": [-0.83, 0.0, 0.8], "volume_change_per_unit_strain": 0.42, "lowest_form": {"direction": ["[0 1 -1]", null, "[1 -1 0]"], "change_in_formation_energy_meV": [-24, 0, 2], "mean_distance_from_Si_to_its_4_nearest_Se_Å": [2.317, 2.319, 2.32], "mean_distance_from_an_empty_site_of_Zn_to_its_neighbours_Å": [2.313, 2.322, 2.336]}, "saddle": {"direction": ["[1 -1 0]", null, "[1 0 -1]"], "change_in_formation_energy_meV": [-88, 0, -1], "mean_distance_from_Si_to_its_1_nearest_Se_Å": [2.217, 2.221, 2.226], "mean_distance_from_an_empty_site_of_Zn_to_its_neighbours_Å": [2.348, 2.354, 2.358]}, "barrier_eV": [2.075, 2.138, 2.135]}}, "run_times": ["r²SCAN relaxation and search for lower states of the perfect supercell, in the DFT code (256 atoms): 343 s on 32 vCPUs (Intel Xeon).", "r²SCAN relaxation and search for lower states, in the DFT code (255 atoms): 770 s on 32 vCPUs (AMD EPYC 9755).", "r²SCAN relaxations and searches for lower states under strain of the perfect supercell, in the DFT code, 6 runs (256 atoms): 743 to 1,732 s each on 32 vCPUs (AMD EPYC 9755, Intel Xeon 6975P-C).", "r²SCAN relaxations and searches for lower states under strain, in the DFT code (255 atoms): 3,780 s on 32 vCPUs (Intel Xeon 6975P-C).", "r²SCAN saddle search and search for lower states, in the DFT code (255 atoms): 3,344 s on 32 vCPUs (AMD EPYC 9755).", "r²SCAN saddle searches and searches for lower states under strain, in the DFT code (255 atoms): 30,002 s on 32 vCPUs (Intel Xeon Platinum 8488C).", "HSE06 relaxation and search for lower states of the perfect supercell, in the DFT code (256 atoms): 89 s on one H100.", "HSE06 relaxation and search for lower states, in the DFT code (255 atoms): 102 s on one H100.", "HSE06 saddle search and search for lower states, in the DFT code (255 atoms): 160 s on one H100.", "PBEsol relaxation and search for lower states of the perfect supercell, in the DFT code (256 atoms): 365 s on 32 vCPUs (AMD EPYC 9755).", "PBEsol relaxation and search for lower states, in the DFT code (255 atoms): 364 s on 32 vCPUs (AMD EPYC 9755).", "PBEsol saddle search and search for lower states, in the DFT code (255 atoms): 2,254 s on 32 vCPUs (AMD EPYC 9755)."]}